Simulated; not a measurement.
{"formula": "Rb2KIrH6", "space_group": "Fm-3m", "property": "band gap under pressure", "method": {"name": "r²SCAN, from cells of slightly less and more volume with the shape and atoms relaxed, at 0 K", "program": "dft", "known_error": "In our tests of r²SCAN on nine mostly stiff crystals without moments, the gap's dE/d ln V was on average 1.0 eV from the measured one and its dE/dP 7 meV per GPa, though a soft crystal's error per GPa can be many times that."}, "notes": ["The slopes leave out spin–orbit coupling, which can change them.", "The remaining notes are on the crystal's structure and ground state.", "The gap in r²SCAN is typically 20 to 30% too narrow, by our tests.", "With spin–orbit coupling a gap in r²SCAN is usually too narrow, so it needn't be nearer the real one than the gap without."], "values": {"gap_slope_with_pressure_meV_per_GPa": 106, "gap_slope_with_log_volume_eV": -2.9, "least_direct_gap_slope_with_log_volume_eV": -3.13, "hydrostatic_bulk_modulus_GPa": 27.4}, "structure": {"cell": {"a": 8.547}, "sites": [["Rb", "8c", 0.25, 0.25, 0.25], ["K", "4a", 0, 0, 0], ["Ir", "4b", 0.5, 0.5, 0.5], ["H", "24e", 0.3036, 0, 0]], "relaxed_in": "r²SCAN", "starting_structure": "a calculated one from the Alexandria database"}, "ground_state": {"method": "r²SCAN", "program": "dft", "energy_above_hull_meV_per_atom": 0, "band_gap_eV": 3.43, "band_gap_with_spin_orbit_eV": 3.06, "magnetic_order": "none"}, "notes_on_the_results": {"notes": ["With 2% less and more volume (steps of 0.02 in ln V), and the shape and atoms relaxed, the pressure changes by +0.57 and −0.53 GPa, which is a bulk modulus of 27.4 GPa.", "The r²SCAN gap changes by +58 meV when squeezed and by −58 meV when stretched, so dE/d ln V is −2.90 eV and dE/dP is 105.8 meV per GPa.", "The least direct gap changes by +63 meV when squeezed and by −62 meV when stretched, so its dE/d ln V is −3.13 eV and its dE/dP is 114.3 meV per GPa."]}, "run_times": {"this_property": ["r²SCAN relaxation in a fixed cell, 3 runs (10 atoms, 6×6×6 k-mesh): from 8 s (2 steps) to 11 s (3 steps) on 4 vCPUs (Intel Xeon), summing to 29 s.", "r²SCAN single point with band energies, 3 runs (10 atoms, 4×4×4 k-mesh, bands at 22 k-points): 6 s each on 4 vCPUs (Intel Xeon), summing to 18 s.", "Together these used 3.1 vCPU-minutes."]}}